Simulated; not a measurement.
{"formula": "KCdAsCl6", "space_group": "P312", "property": "Bader charges", "method": {"name": "r²SCAN+rVV10, with Bader's analysis of the density", "program": "our DFT code", "known_error": "In our tests on over 100 crystals, our DFT code's and VASP's mean charges of an element differed by 0.01 e in the median, and by about 0.3 e at most, in perchlorates, where our DFT code's match a calculation with all the electrons."}, "notes": ["A Bader charge is not an oxidation state: in a salt it's usually smaller, and in an alloy it also counts how the atoms share the space.", "Our own script averages the atoms' charges, and gives any maximum of the density on a bond between two like atoms of a non-metal or metalloid to those atoms.", "The remaining notes are on the crystal's structure and ground state.", "The gap of a halide in r²SCAN+rVV10 is typically 25 to 35% too narrow, by our tests."], "structure": {"cell": {"a": 6.651, "c": 6.63}, "sites": [["K", "1a", 0, 0, 0], ["Cd", "1d", "1/3", "2/3", 0.5], ["As", "1f", "2/3", "1/3", 0.5], ["Cl", "6l", 0.3766, 0.0133, 0.2789]], "relaxed_in": "r²SCAN+rVV10", "starting_structure": "a calculated one from the Alexandria database"}, "values": {"mean_charges_e": {"K": 0.87, "Cd": 1.23, "As": 1.38, "Cl": -0.58}, "mean_basin_volumes_Å3": {"K": 21.6, "Cd": 15.8, "As": 14.1, "Cl": 32.8}}, "ground_state": {"method": "r²SCAN+rVV10", "program": "our DFT code", "energy_above_hull_meV_per_atom": 65, "magnetic_order": "none"}, "notes_on_the_results": {"notes": ["The basins leave out 2% of the cell, where the density is under 0.001 electrons per bohr³."]}, "run_times": {"this_property": ["Our DFT code, r²SCAN+rVV10 single point with Bader charges (9 atoms, 192 k-points): 48 s on 4 vCPUs (Intel Xeon)."]}}